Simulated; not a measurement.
{"series": "Guests put into the same voids of amorphous Cu₅₀Ta₅₀, in which only the guest changes", "guest": "W", "host": "amorphous Cu₅₀Ta₅₀", "what": "One extra W atom, put in turn into each cell's roomiest void and the roomiest that lies 4.5 Å or more from that, and the lowest way that was found out of the place in which it comes to rest. That can be the site of a host atom, which it has pushed away. These are single hops, often uphill or with neighbours moving too, and not a path across the film.", "method": "Plane-wave PAW DFT in our DFT code, in neutral cells at the host's own lattice, with a Gaussian smearing of 0.1 eV and no vibrational terms. r²SCAN relaxed the atoms to about 0.025 eV/Å, and ran climbing-image elastic bands to 0.06, at the one k-point (¼, ¼, ¼) and without the program's default test that a top has only one unstable direction. Its energies are single points with a search for lower electronic states, on a shifted 2×2×2 mesh, with a smooth cutoff centred on 510 eV, and are extrapolated to no smearing. PBEsol and RPBE have the same structures, scaled to the host's volume in that functional, with no relaxation or search of their own, so a very low barrier can come out negative. They start from r²SCAN's state, or for a foreign guest from V to Ni afresh, with a moment on it.", "search": "The learned potential PET-MAD-S 1.6 let the guest fall, up to six times, to any lower state that it found within 2 Å or behind a barrier under 0.3 eV. It then pulled it in up to 16 directions until it rested in a well 2 Å or more away, and relaxed up to six of those paths. r²SCAN ran up to four of the lowest. From r²SCAN's start, another learned potential then made bands to up to 32 points around the guest, and r²SCAN ran up to three of the lowest. Where r²SCAN met a lower start, both searches proposed again from there, for up to six rounds in all. r²SCAN's lowest band from the last start that moves the guest 1.8 Å or more is given, with any that ends in a well preferred. In 2 of the voids a like guest's result pointed to a much lower path or site, so its path, or its whole structure with this guest in its place, was tried too, with more rounds from any lower start. ", "definitions": "The solution energy is the cell's with the guest, less the host's and that of an atom of the guest's element. Where the host relaxed to a lower state once the guest was taken out, that state is the reference (host_settled_by_eV). The barrier is the path's top over its start, and the top over the element is the sum of those two. Any settling of the glass along the path counts in its top and end. An element's reference is its crystal, relaxed in each functional: body-centred cubic W. A rate is (kT/h) exp(−barrier/kT), with that prefactor assumed, for a guest that is already at the start. It ignores the hop back, and so is no rate of diffusion. Neighbours lie within 0.45 Å of the sum of the two covalent radii. Charges and volumes are Bader's, and are null where the program warned of unstable basins at or beside the guest, and for Be, whose charges proved erratic. Moments are Hirshfeld's, and in a host that is otherwise no magnet a small one on the cell alone may be an artefact. atoms_near lists those within 3.6 Å of the guest, by their x, y and z from it in Å. band is at the one k-point, and gives each image's distance of the guest from its start in Å, and its energy in eV. Of the other bands, an unfinished one was usually stopped as too high, so its top is no saddle, and one to no well ends under 0.05 eV below its top. band's_warnings are the program's own codes. estimated_change_at_a_relaxed_volume_eV comes from the pressures and the bulk modulus, and isn't included in any value.", "lab_check": "This missed its check. In 16 scored cases in glasses of metals alone, the main method's mean barrier was on average 48% from the measured activation energy of diffusion (Hahn et al., 1987; Dörner and Mehrer, 1991; Sharma et al., 1994; Faupel et al., 2003; Rigoni et al., 2024), and too low in all, where our mark was 20%. So these single hops' barriers and rates shouldn't be taken for those of long-range diffusion. Changes between guests in one glass were off by a mean of 0.18 eV, or 65% of their measured size, and 8 of the 8 over 0.3 eV had the right sign. Ag's mean barrier in CuZr was 32% over a doubtful measurement that we had set aside beforehand. No solution energy was checked.", "known_errors": "Sites differ, so in nitrides and carbides a case's mean solution energy has a standard error of about 0.24 eV (34% of its typical size), and its mean barrier one of 0.23 eV (18%). In other hosts those are 0.16 eV (26%) and 0.18 eV (16%). A missed path leaves a barrier too high, and a missed site leaves a solution energy too high and usually its barrier too low. A settling of the glass that no run exposed counts as binding, and leaves a solution energy too low. The later rounds of the search lowered the first round's top by over 0.1 eV in 161 of 791 voids. In 5% of hops the motion across the top is chiefly the host's, so the barrier of the guest's own step may differ. In 15 cases, a search twice as hard from another seed moved 90 solution energies by a mean of 0.24 eV (31% of their mean size): 22 down and 14 up by over 0.1 eV, and at worst by 2.0. It moved 88 barriers by a mean of 0.29 eV (22% of their mean size): 22 down and 24 up by over 0.1 eV, and at worst by 2.5. It moved those 15 cases' mean barriers by a mean of 0.16 eV (12% of their mean size). Going from the one k-point to the mesh moved 1309 barriers of voids and vacancies by a mean of 0.05 eV (5% of their mean size), and a 3×3×3 mesh then moved 16 voids' barriers by a mean of 0.02 eV (1% of their mean size). VASP's r²SCAN, on the same structures, differed from 23 barriers by a mean of 0.005 eV (0.5% of their mean size). The test of a top's order left 13 voids' barriers unchanged, 12 of them in metallic glasses. Three more, in trial cells of nitrides, gave no comparison, as the repeat found a lower start. No larger cell was tried.", "the_host": {"cells": "3 periodic cells with no surface, chosen from four or five for a low energy and no strong Bragg peak, though so small a cell can be partly ordered or demixed. Learned potentials quenched them from the melt (NEP89, under 1 GPa, at about 2 K/ps; PET-MAD-S 1.6 at about 50 K/ps). The learned PET-MAD-S 1.6 annealed each briefly and kept whichever of 550 or more local disturbances, swaps of unlike atoms among them, lowered it, and r²SCAN relaxed it to about zero stress. Such a glass can still settle further, and a deposited film can be more porous, less pure or crystalline.", "atoms_in_a_cell": {"Cu": 50, "Ta": 50}, "in_r²SCAN_without_spin": {"density_g_cm3": 13.54, "one_cell's_rough_bulk_modulus_GPa": 190, "states_at_the_Fermi_level_per_eV_and_atom": 0.66}}, "over_the_voids": {"solution_energy_eV": {"count": 6, "mean": {"r²SCAN": 1.16, "PBEsol": 1.11, "RPBE": 1.12}, "r²SCAN's_range": [1.45], "methods'_agreement_beyond_0.05_eV": {"on_each_member's_sign": {"agree": 6, "disagree": 0}, "on_each_pair's_order": {"agree": 10, "disagree": 1, "too_close_to_tell": 4}}}, "barrier_eV": {"count": 6, "mean": {"r²SCAN": 1.31, "PBEsol": 1.23, "RPBE": 1.11}, "r²SCAN's_range": [0.69, 1.97], "r²SCAN's_standard_error": 0.21, "methods'_agreement_beyond_0.05_eV": {"on_each_member's_sign": {"agree": 6, "disagree": 0}, "on_each_pair's_order": {"agree": 11, "disagree": 2, "too_close_to_tell": 2}}}, "top_over_the_element_eV": {"count": 6, "mean": {"r²SCAN": 2.47, "PBEsol": 2.34, "RPBE": 2.22}, "r²SCAN's_range": [1.64, 2.94], "r²SCAN's_standard_error": 0.21, "methods'_agreement_beyond_0.05_eV": {"on_each_member's_sign": {"agree": 6, "disagree": 0}, "on_each_pair's_order": {"agree": 13, "disagree": 1, "too_close_to_tell": 1}}}}, "voids": [{"cell": 1, "took_the_site_of_a_host_atom": "Cu", "solution_energy_eV": {"r²SCAN": 1.38, "PBEsol": 1.24, "RPBE": 1.2}, "barrier_eV": {"r²SCAN": 1.45, "PBEsol": 1.45, "RPBE": 1.2}, "top_over_the_element_eV": {"r²SCAN": 2.82, "PBEsol": 2.69, "RPBE": 2.4}, "end_over_start_eV": {"r²SCAN": -0.27, "PBEsol": -0.22, "RPBE": -0.22}, "log10_of_the_hop's_rate_per_s": {"100 °C": {"r²SCAN": -6.6, "PBEsol": -6.6, "RPBE": -3.3, "spread": 3.3}, "400 °C": {"r²SCAN": 2.3, "PBEsol": 2.3, "RPBE": 4.2, "spread": 1.9}}, "in_r²SCAN": {"start's_distance_from_the_void_Å": 1.8, "at_the_start": {"neighbours": {"Cu": {"count": 11, "shortest_Å": 2.54, "mean_Å": 2.88}, "Ta": {"count": 4, "shortest_Å": 2.63, "mean_Å": 2.75}}, "charge_e": -0.09, "volume_Å³": 17.5, "moment_μB": 0.0}, "host_atoms_displaced_over_1_Å_at_the_start": {"Cu": 3}, "rise_in_the_cell's_pressure_on_insertion_GPa": 2.09, "estimated_change_at_a_relaxed_volume_eV": {"solution_energy": -0.11, "barrier": -0.06}, "at_the_top": {"neighbours": {"Cu": {"count": 9, "shortest_Å": 2.39, "mean_Å": 2.68}, "Ta": {"count": 5, "shortest_Å": 2.56, "mean_Å": 3.14}}, "charge_e": 0.21, "volume_Å³": 16.1, "moment_μB": 0.0, "atoms_near": "Cu -2.21 -0.90 -0.16; Cu 2.06 0.77 1.00; Cu -1.69 1.37 1.16; Ta -0.23 -2.55 -0.07; Ta 1.39 0.70 -2.07; Cu -0.31 2.55 -0.48; Cu 2.28 -1.37 -0.40; Cu -0.64 -1.07 -2.45; Cu -0.13 0.25 2.73; Cu -1.03 1.42 -2.42; Cu -1.36 -1.80 2.13; Ta 1.68 -1.69 2.29; Cu 2.13 2.78 -0.41; Ta 0.71 2.72 2.15"}, "moving_most_across_the_top": "Cu, 2.4 Å from the guest", "at_the_end": {"neighbours": {"Cu": {"count": 9, "shortest_Å": 2.49, "mean_Å": 2.77}, "Ta": {"count": 4, "shortest_Å": 2.51, "mean_Å": 2.79}}, "charge_e": 0.01, "volume_Å³": 17.1, "moment_μB": 0.0}, "jump_Å": 2.65, "neighbours_left_behind": 8, "other_atoms_that_moved_over_1_Å": ["Cu 2.9", "Cu 2.6", "Ta 2.6", "Cu 2.3", "Ta 1.8"], "band": [[0.0, 0.0], [0.2, 0.27], [0.4, 0.8], [0.8, 1.28], [1.1, 1.4], [1.6, 1.24], [2.2, 1.04], [2.5, 0.81], [2.6, 0.75], [2.6, 0.13], [2.6, -0.12]], "other_bands'_tops_eV": ["1.40", "1.40", "1.96", "1.96 (unfinished)", "3.67 (unfinished)"], "moved_with_spin": false, "rise_in_the_cell's_pressure_from_start_to_top_GPa": 0.55}}, {"cell": 1, "solution_energy_eV": {"r²SCAN": 1.45, "PBEsol": 1.36, "RPBE": 1.32}, "barrier_eV": {"r²SCAN": 0.7, "PBEsol": 0.64, "RPBE": 0.51}, "top_over_the_element_eV": {"r²SCAN": 2.15, "PBEsol": 2.0, "RPBE": 1.83}, "end_over_start_eV": {"r²SCAN": 0.4, "PBEsol": 0.4, "RPBE": 0.29}, "log10_of_the_hop's_rate_per_s": {"100 °C": {"r²SCAN": 3.4, "PBEsol": 4.3, "RPBE": 6.0, "spread": 2.6}, "400 °C": {"r²SCAN": 7.9, "PBEsol": 8.4, "RPBE": 9.3, "spread": 1.4}}, "in_r²SCAN": {"start's_distance_from_the_void_Å": 0.6, "at_the_start": {"neighbours": {"Cu": {"count": 5, "shortest_Å": 2.47, "mean_Å": 2.64}, "Ta": {"count": 7, "shortest_Å": 2.48, "mean_Å": 2.87}}, "charge_e": -0.5, "volume_Å³": 17.7, "moment_μB": 0.0, "atoms_near": "Cu -1.70 1.23 -1.31; Ta 1.78 -1.65 -0.47; Cu 0.96 -0.98 2.09; Ta -1.04 1.59 1.70; Cu 0.41 2.45 -0.67; Ta -0.77 -1.35 -2.23; Ta -2.60 -0.74 0.42; Cu 0.61 0.95 -2.59; Cu 2.42 1.03 -1.03; Ta -0.56 -2.93 0.30; Ta 1.92 1.48 1.79"}, "host_atoms_displaced_over_1_Å_at_the_start": {"Ta": 1}, "rise_in_the_cell's_pressure_on_insertion_GPa": 2.24, "estimated_change_at_a_relaxed_volume_eV": {"solution_energy": -0.12, "barrier": -0.03}, "at_the_top": {"neighbours": {"Cu": {"count": 3, "shortest_Å": 2.48, "mean_Å": 2.81}, "Ta": {"count": 9, "shortest_Å": 2.42, "mean_Å": 2.89}}, "charge_e": -0.71, "volume_Å³": 19.0, "moment_μB": 0.0, "atoms_near": "Ta -2.27 0.85 0.06; Cu 1.75 0.64 1.64; Ta 0.69 -2.29 -0.84; Ta 2.24 0.58 -1.07; Ta -0.94 0.22 2.63; Cu -0.77 2.31 -1.67; Ta -0.18 2.72 1.18; Ta 0.24 -0.02 -2.97; Cu 0.17 -2.20 2.02; Ta -1.99 -1.39 -1.81; Ta -2.31 -2.09 0.85; Ta 2.71 -1.74 1.33"}, "moving_most_across_the_top": "the guest", "at_the_end": {"neighbours": {"Cu": {"count": 2, "shortest_Å": 2.55, "mean_Å": 2.58}, "Ta": {"count": 10, "shortest_Å": 2.53, "mean_Å": 2.95}}, "charge_e": -0.76, "volume_Å³": 19.1, "moment_μB": 0.0}, "jump_Å": 2.54, "neighbours_left_behind": 5, "other_atoms_that_moved_over_1_Å": ["Ta 1.6"], "band": [[0.0, 0.0], [0.5, 0.17], [0.9, 0.37], [1.4, 0.75], [1.7], [2.1, 0.69], [2.5, 0.45], [2.5, 0.37]], "other_bands'_tops_eV": ["0.82", "1.26", "1.24 (unfinished)", "1.37 (unfinished)", "1.37 (unfinished)"], "moved_with_spin": false, "rise_in_the_cell's_pressure_from_start_to_top_GPa": 0.22}}, {"cell": 2, "solution_energy_eV": {"r²SCAN": 1.4, "PBEsol": 1.25, "RPBE": 1.46}, "barrier_eV": {"r²SCAN": 1.54, "PBEsol": 1.37, "RPBE": 1.21}, "top_over_the_element_eV": {"r²SCAN": 2.94, "PBEsol": 2.62, "RPBE": 2.67}, "end_over_start_eV": {"r²SCAN": 0.73, "PBEsol": 0.77, "RPBE": 0.7}, "log10_of_the_hop's_rate_per_s": {"100 °C": {"r²SCAN": -7.9, "PBEsol": -5.6, "RPBE": -3.4, "spread": 4.5}, "400 °C": {"r²SCAN": 1.6, "PBEsol": 2.9, "RPBE": 4.1, "spread": 2.5}}, "in_r²SCAN": {"start's_distance_from_the_void_Å": 3.4, "at_the_start": {"neighbours": {"Cu": {"count": 5, "shortest_Å": 2.5, "mean_Å": 2.69}, "Ta": {"count": 8, "shortest_Å": 2.62, "mean_Å": 3.04}}, "charge_e": -0.33, "volume_Å³": 18.3, "moment_μB": 0.0, "atoms_near": "Cu 1.62 1.56 -1.11; Cu 0.31 -0.20 -2.53; Cu 2.30 -0.57 1.07; Ta 0.07 -2.50 0.77; Cu -2.37 -1.01 0.72; Ta -0.55 -0.33 2.64; Ta -2.15 0.93 -1.46; Ta -1.81 1.75 1.26; Ta 1.43 1.85 1.66; Cu 2.66 -0.53 -1.47; Ta -1.84 -2.00 -1.70"}, "host_atoms_displaced_over_1_Å_at_the_start": {"Cu": 5, "Ta": 1}, "estimated_change_at_a_relaxed_volume_eV": {"solution_energy": -0.07, "barrier": -0.03}, "at_the_top": {"neighbours": {"Cu": {"count": 4, "shortest_Å": 2.67, "mean_Å": 2.77}, "Ta": {"count": 9, "shortest_Å": 2.47, "mean_Å": 2.98}}, "charge_e": -0.6, "volume_Å³": 18.8, "moment_μB": 0.0}, "moving_most_across_the_top": "the guest", "at_the_end": {"neighbours": {"Cu": {"count": 3, "shortest_Å": 2.54, "mean_Å": 2.77}, "Ta": {"count": 9, "shortest_Å": 2.66, "mean_Å": 2.81}}, "charge_e": -0.79, "volume_Å³": 18.8, "moment_μB": 0.0}, "jump_Å": 2.67, "neighbours_left_behind": 6, "other_atoms_that_moved_over_1_Å": ["Cu 2.5", "Cu 2.3", "Cu 1.8"], "band": [[0.0, 0.0], [0.4, 1.02], [0.4, 0.59], [0.7, 0.87], [1.3, 1.59], [2.1, 1.26], [2.6, 0.6], [2.7, -0.05], [2.6, 0.94], [2.7, 1.04], [2.7, 0.71]], "band's_warnings": ["neb_end_point"], "other_bands'_tops_eV": ["1.63", "1.73", "2.01", "1.82 (unfinished)"], "moved_with_spin": false, "rise_in_the_cell's_pressure_from_start_to_top_GPa": 0.3}}, {"cell": 2, "took_the_site_of_a_host_atom": "Cu", "solution_energy_eV": {"r²SCAN": 0.93, "PBEsol": 0.96, "RPBE": 1.02}, "barrier_eV": {"r²SCAN": 1.97, "PBEsol": 1.89, "RPBE": 1.67}, "top_over_the_element_eV": {"r²SCAN": 2.9, "PBEsol": 2.86, "RPBE": 2.68}, "end_over_start_eV": {"r²SCAN": 0.45, "PBEsol": 0.33, "RPBE": 0.41}, "log10_of_the_hop's_rate_per_s": {"100 °C": {"r²SCAN": -13.7, "PBEsol": -12.7, "RPBE": -9.6, "spread": 4.1}, "400 °C": {"r²SCAN": -1.6, "PBEsol": -1.0, "RPBE": 0.7, "spread": 2.3}}, "in_r²SCAN": {"start's_distance_from_the_void_Å": 2.1, "at_the_start": {"neighbours": {"Cu": {"count": 4, "shortest_Å": 2.44, "mean_Å": 2.78}, "Ta": {"count": 9, "shortest_Å": 2.52, "mean_Å": 2.96}}, "charge_e": -0.48, "volume_Å³": 18.9, "moment_μB": 0.0, "atoms_near": "Cu 1.57 -0.72 1.73; Ta -2.30 -0.79 0.66; Cu 0.26 2.51 -1.00; Ta 1.19 -0.72 -2.35; Ta 2.65 0.64 -0.40; Ta -1.81 0.95 -1.90; Cu -1.30 -1.69 -1.89; Ta 1.27 2.20 1.47; Ta -1.05 0.79 2.81; Cu 2.29 -2.07 -0.46; Ta -0.33 -3.12 0.19; Ta -1.90 2.43 0.72; Ta -0.41 -2.02 2.81"}, "host_atoms_displaced_over_1_Å_at_the_start": {"Cu": 3}, "rise_in_the_cell's_pressure_on_insertion_GPa": 2.08, "estimated_change_at_a_relaxed_volume_eV": {"solution_energy": -0.11, "barrier": -0.06}, "at_the_top": {"neighbours": {"Cu": {"count": 2, "shortest_Å": 2.6, "mean_Å": 2.96}, "Ta": {"count": 10, "shortest_Å": 2.41, "mean_Å": 2.89}}, "charge_e": -0.97, "volume_Å³": 19.5, "moment_μB": 0.0}, "moving_most_across_the_top": "Cu, 3.9 Å from the guest", "at_the_end": {"neighbours": {"Cu": {"count": 4, "shortest_Å": 2.67, "mean_Å": 2.84}, "Ta": {"count": 11, "shortest_Å": 2.7, "mean_Å": 3.08}}, "charge_e": -0.34, "volume_Å³": 19.3, "moment_μB": 0.0}, "jump_Å": 3.17, "neighbours_left_behind": 6, "other_atoms_that_moved_over_1_Å": ["Cu 2.8", "Ta 2.7", "Cu 2.5", "Ta 2.4", "Cu 2.0", "Cu 1.5"], "band": [[0.0, 0.0], [0.8, 0.98], [1.4, 1.48], [2.2, 2.06], [2.6, 1.62], [3.2, 0.5], [3.1, 1.36], [3.1, 1.65], [3.2, 0.91], [3.2, 0.41], [3.2, 0.37]], "other_bands'_tops_eV": ["2.12", "2.58 (unfinished)", "2.87 (unfinished)", "4.25 (unfinished)"], "moved_with_spin": false, "rise_in_the_cell's_pressure_from_start_to_top_GPa": 0.51}}, {"cell": 3, "took_the_site_of_a_host_atom": "Ta", "solution_energy_eV": {"r²SCAN": 0.94, "PBEsol": 0.93, "RPBE": 0.93}, "barrier_eV": {"r²SCAN": 0.69, "PBEsol": 0.57, "RPBE": 0.56}, "top_over_the_element_eV": {"r²SCAN": 1.64, "PBEsol": 1.5}, "end_over_start_eV": {"r²SCAN": 0.38, "PBEsol": 0.39, "RPBE": 0.39}, "log10_of_the_hop's_rate_per_s": {"100 °C": {"r²SCAN": 3.5, "PBEsol": 5.2, "RPBE": 5.3, "spread": 1.8}, "400 °C": {"r²SCAN": 7.9, "PBEsol": 8.9, "RPBE": 8.9, "spread": 1.0}}, "in_r²SCAN": {"start's_distance_from_the_void_Å": 1.8, "at_the_start": {"neighbours": {"Cu": {"count": 7, "shortest_Å": 2.41, "mean_Å": 2.78}, "Ta": {"count": 8, "shortest_Å": 2.56, "mean_Å": 3.09}}, "charge_e": -0.04, "volume_Å³": 17.8, "moment_μB": 0.0}, "host_atoms_displaced_over_1_Å_at_the_start": {"Cu": 2, "Ta": 1}, "rise_in_the_cell's_pressure_on_insertion_GPa": 1.99, "estimated_change_at_a_relaxed_volume_eV": {"solution_energy": -0.09, "barrier": -0.02}, "at_the_top": {"neighbours": {"Cu": {"count": 5, "shortest_Å": 2.43, "mean_Å": 2.6}, "Ta": {"count": 8, "shortest_Å": 2.53, "mean_Å": 3.02}}, "charge_e": -0.27, "volume_Å³": 17.5, "moment_μB": 0.0, "atoms_near": "Cu 1.99 -0.72 1.20; Cu -1.93 -1.58 0.20; Ta -0.68 1.38 -2.00; Cu 0.06 -1.25 -2.26; Ta -1.42 0.64 2.08; Ta 2.23 0.34 -1.38; Cu -0.76 2.55 0.42; Cu 1.42 -2.34 -0.50; Ta -0.22 -2.20 2.04; Ta 1.14 1.34 2.52; Ta -3.11 0.85 0.02; Ta 1.77 2.87 -0.07"}, "moving_most_across_the_top": "the guest", "at_the_end": {"neighbours": {"Cu": {"count": 6, "shortest_Å": 2.47, "mean_Å": 2.74}, "Ta": {"count": 7, "shortest_Å": 2.6, "mean_Å": 2.94}}, "charge_e": -0.38, "volume_Å³": 18.3, "moment_μB": 0.0}, "jump_Å": 2.43, "neighbours_left_behind": 8, "other_atoms_that_moved_over_1_Å": ["Ta 2.0", "Cu 2.0", "Cu 1.8", "Cu 1.3", "Cu 1.1"], "band": [[0.0, 0.0], [0.2, 0.19], [0.6, 0.59], [1.0, 0.66], [1.2, 0.58], [1.5, 0.71], [1.8, 0.56], [2.0, 0.52], [2.1, 0.46], [2.3, 0.41], [2.4, 0.32]], "other_bands'_tops_eV": ["0.71", "1.30 (unfinished)", "1.42 (unfinished)", "2.16 (unfinished)"], "moved_with_spin": false, "rise_in_the_cell's_pressure_from_start_to_top_GPa": 0.18}}, {"cell": 3, "took_the_site_of_a_host_atom": "Cu", "solution_energy_eV": {"PBEsol": 0.91, "RPBE": 0.78}, "barrier_eV": {"PBEsol": 1.44}, "top_over_the_element_eV": {"PBEsol": 2.36, "RPBE": 2.27}, "end_over_start_eV": {"PBEsol": 0.09, "RPBE": 0.33}, "log10_of_the_hop's_rate_per_s": {"100 °C": {"r²SCAN": -7.3, "PBEsol": -6.6, "RPBE": -7.2, "spread": 0.7}, "400 °C": {"r²SCAN": 2.0, "PBEsol": 2.4, "RPBE": 2.0, "spread": 0.4}}, "host_settled_by_eV": {"r²SCAN": 0.19}, "in_r²SCAN": {"start's_distance_from_the_void_Å": 1.5, "at_the_start": {"neighbours": {"Cu": {"count": 6, "shortest_Å": 2.68, "mean_Å": 2.92}, "Ta": {"count": 7, "shortest_Å": 2.58, "mean_Å": 2.83}}, "charge_e": -0.57, "volume_Å³": 19.1, "moment_μB": 0.0, "atoms_near": "Ta 0.96 -0.71 2.29; Ta -1.86 0.24 -1.84; Cu -0.23 -2.05 -1.71; Cu 2.64 -0.64 -0.41; Ta 0.32 2.22 -1.61; Cu 1.24 -0.27 -2.46; Ta -1.18 -2.33 1.04; Ta 0.21 2.14 1.91; Cu 1.33 -2.60 0.18; Ta -1.92 2.19 0.31; Cu 2.30 2.17 0.00; Ta -1.90 0.00 2.56; Cu -3.20 -0.33 0.27; Cu 2.99 0.73 1.57"}, "host_atoms_displaced_over_1_Å_at_the_start": {"Cu": 3, "Ta": 1}, "rise_in_the_cell's_pressure_on_insertion_GPa": 2.21, "estimated_change_at_a_relaxed_volume_eV": {"solution_energy": -0.1, "barrier": -0.03}, "at_the_top": {"neighbours": {"Cu": {"count": 8, "shortest_Å": 2.44, "mean_Å": 2.68}, "Ta": {"count": 4, "shortest_Å": 2.64, "mean_Å": 2.9}}, "charge_e": 0.05, "volume_Å³": 17.3, "moment_μB": 0.0, "atoms_near": "Cu 1.44 -1.58 1.17; Cu 0.84 2.20 0.76; Cu -0.65 -2.50 -0.24; Cu 1.50 1.50 -1.51; Cu 0.21 -0.17 -2.62; Ta -1.53 1.83 -1.14; Cu -2.35 -0.90 -0.80; Ta -1.14 -1.12 2.12; Cu 2.73 0.46 0.47; Ta 1.00 0.63 2.86; Ta 2.49 -1.47 -1.41; Cu -2.91 1.03 0.94; Cu 0.13 -2.50 -2.44"}, "moving_most_across_the_top": "the guest", "at_the_end": {"neighbours": {"Cu": {"count": 8, "shortest_Å": 2.5, "mean_Å": 2.71}, "Ta": {"count": 6, "shortest_Å": 2.69, "mean_Å": 3.1}}, "charge_e": -0.01, "volume_Å³": 17.5, "moment_μB": 0.0}, "jump_Å": 2.67, "neighbours_left_behind": 6, "other_atoms_that_moved_over_1_Å": ["Cu 3.0", "Cu 2.9", "Cu 2.4", "Cu 2.3", "Cu 2.3", "Cu 2.3", "Ta 2.1"], "band": [[0.0, 0.0], [0.1, 0.13], [0.3, 0.37], [0.4, 0.6], [0.5, 1.04], [1.0, 1.45], [1.6], [2.2, 1.27], [2.5, 0.74], [2.6, 0.44], [2.7, 0.24]], "other_bands'_tops_eV": ["2.10", "2.41", "2.00 (to no well)", "2.97 (unfinished)", "3.00 (unfinished)", "3.56 (unfinished)"], "moved_with_spin": false, "rise_in_the_cell's_pressure_from_start_to_top_GPa": 0.32}}], "run_times": ["a search for paths on the learned potential PET-MAD-S 1.6 (101 atoms): 3,094 s on 16 vCPUs (Intel Xeon).", "r²SCAN relaxations and elastic bands in our DFT code, for a guest in a void, 12 runs (101 atoms): 37 to 117 s each on one H200.", "searches for saddles and their ends with a learned potential, and not DFT, 7 runs (101 atoms): 56 to 183 s each on one shared H100.", "r²SCAN relaxations and elastic bands in our DFT code, for a guest in a void, 4 runs (101 atoms): 41 to 96 s each on one H100.", "a search for paths on the learned potential PET-MAD-S 1.6 (101 atoms): 1,561 s on 4 vCPUs (AMD EPYC).", "searches for lower electronic states, and single points in r²SCAN, PBEsol and RPBE, in our DFT code, 3 runs (100 to 101 atoms): 58 to 156 s each on one H100.", "searches for lower electronic states, and single points in r²SCAN, PBEsol and RPBE, in our DFT code, 7 runs (100 to 101 atoms): 46 to 142 s each on one H200.", "r²SCAN relaxation of an element's crystal in our DFT code (1 atoms): 9 s on 8 vCPUs (AMD EPYC).", "PBEsol relaxation of an element's crystal in our DFT code (1 atoms): 7 s on 8 vCPUs (AMD EPYC).", "RPBE relaxation of an element's crystal in our DFT code (1 atoms): 8 s on 8 vCPUs (AMD EPYC)."]}